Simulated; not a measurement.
{"formula": "CuInZrSe3", "space_group": "Cmcm", "property": "lattice thermal conductivity", "of": {"temperature_K": 600}, "method": {"name": "the phonons' Boltzmann equation with three-phonon, four-phonon and isotope scattering, and wave-like tunnelling between branches, on forces from r²SCAN", "program": "The DFT code, phono3py 4.13 and FourPhonon 1.3, with our own scripts for the force constants", "known_error": "In our tests near 300 K, some in PBEsol, crystals that were too anharmonic for this method or had imaginary modes came out at 0.3 to 4 times the measured value."}, "notes": ["The crystal is taken as perfectly ordered, and any mixing of its elements on one kind of site, as in a solid solution, would usually lower the conductivity, and greatly if their masses differ widely.", "An element's sites are numbered in the order in which the structure lists them.", "Wavevectors q are in the reciprocal axes of the conventional cell. After ≡ comes the shortest equivalent one.", "The remaining notes are on the crystal's structure and ground state.", "r²SCAN puts Cu's and Ag's filled d levels too high, so such a compound's gap is typically 0.6 to 1.1 eV too narrow, and can close."], "caution": "Some of these results are doubtful; see the notes after them.", "structure": {"cell": {"a": 3.845, "b": 14.425, "c": 10.137}, "sites": [["Cu", "4c", 0, 0.4647, 0.25], ["In", "4c", 0, 0.749, 0.25], ["Zr", "4a", 0, 0, 0], ["Se", "4c", 0, 0.0691, 0.25], ["Se", "8f", 0, 0.3716, 0.0532]], "relaxed_in": "r²SCAN", "starting_structure": "a calculated one from the Alexandria database"}, "values": {"conductivity_W_per_m_K": null}, "ground_state": {"method": "r²SCAN", "program": "dft", "energy_above_hull_meV_per_atom": 51, "magnetic_order": "none"}, "notes_on_the_results": {"notes": ["The conductivity isn't settled, since in displacements as large as thermal motion's at 600 K the cubic forces are 32.7% of the harmonic ones, and we trust force constants of the lattice at rest only up to 30%. The fitted force constants give no imaginary phonon.", "Its phonons' widths are on average 29.5% of their frequencies, counting none as over 100%, where we trust this perturbation theory only up to 8%. Without four-phonon scattering, whose calculated rates are unsure once they are so high, the mean width would be 16.2%. The solution itself came to 0.41 W/(m K), as a mean over directions. That and the figures below may be far off, and count as no values. In our tests, crystals that were too anharmonic mostly came out at 0.4 to 0.9 times their measured conductivities, but CuI at 4 times. The force constants were fitted to the forces in 118 randomly displaced supercells, with Born charges found by perturbation theory with r²SCAN.", "By direction, the solution came to 0.51 W/(m K) along a, 0.19 along b and 0.53 along c.", "The heat capacity is 1.75 MJ/(m³ K). In displacements as large as classical thermal motion's, the cubic forces are 33% of the harmonic ones. The strongest bonds set that figure, which says little of a loosely held atom. Over all the modes, most of which carry little heat, the phonons' widths are on average 29.5% of their frequencies, and would be 16.2% without four-phonon scattering. Four-phonon collisions make 39% of the scattering of those that carry the heat.", "Half of the heat is carried by phonons below 108 cm⁻¹, and nine tenths below 188, in a spectrum that reaches 244. Half is carried by free paths of over 0.67 nm, in modes that hold 4.7% of the heat capacity. Half is carried by phonons that are faster than 1.9 km/s, and half by those that live longer than 0.32 ps. These medians follow whichever modes still carry the heat, so more scattering can raise them. Those figures are of the mean over directions. In the worst one, half of the heat is carried by modes that hold 0.17% of the heat capacity, and the carriers' velocities have a median component that way of 1.0 km/s, and their lifetimes a median of 0.41 ps. In the best, those are 1.8%, 2.6 km/s and 0.34 ps.", "By frequency, in steps of 25 cm⁻¹ from zero, the shares of the heat are 8, 5, 10, 11, 26, 19, 7, 8 and 5%, with 1% above 225. By branch, counted from the lowest at each wavevector, the first 6 carry 3, 5, 2, 0, 2 and 1%, and the other 30 together 87%.", "These are the 8 modes with the largest shares of the heat on this mesh of 750 wavevectors, each with its number of equivalent wavevectors, its frequency, speed and lifetime, and their joint share: branch 2 at q = (1/15, 1/5, 0), ×4, 14 cm⁻¹, 1.7 km/s, 6.3 ps, 1.3%; branch 3 at q = (0, 1/5, 0), ×2, 13 cm⁻¹, 2.8 km/s, 3.0 ps, 0.7%; branch 2 at q = (0, 0, 1/5), ×2, 13 cm⁻¹, 1.9 km/s, 3.9 ps, 0.7%; branch 21 at q = (1/15, 2/5, 0), ×4, 146 cm⁻¹, 6.4 km/s, 0.25 ps, 0.5%; branch 15 at q = (7/15, 1/5, 2/5), ×8, 107 cm⁻¹, 3.4 km/s, 0.41 ps, 0.5%; branch 15 at q = (2/5, 4/5, 2/5), ×8, 107 cm⁻¹, 3.5 km/s, 0.40 ps, 0.5%; branch 15 at q = (7/15, 2/5, 2/5), ×8, 107 cm⁻¹, 3.4 km/s, 0.40 ps, 0.5%; branch 15 at q = (7/15, 4/5, 2/5), ×8, 107 cm⁻¹, 3.5 km/s, 0.40 ps, 0.5%. The modes nearest Γ also stand for the longer waves that the mesh misses, so their shares, and those of the lowest frequencies, depend on the mesh. The four-phonon rates are sampled at random, so the lifetime and share of a mode that is scattered mostly that way can be far off.", "It would be 46% higher without four-phonon scattering, the same with one isotope of each element, and the same by relaxation times, which treat every collision as resisting the flow. Tunnelling between modes gives 59% of it, or 0.24 W/(m K), which is left out of the shares of the heat above. In grains of 100 nm, whose walls scatter every phonon, it is 0.41 W/(m K), or 100% as much. That includes 0.24 W/(m K) of tunnelling, which was calculated again with the walls' scattering added to the modes' widths. Of the heat in those grains, tunnelling aside, half is carried below 109 cm⁻¹ and nine tenths below 188, and the lowest three branches carry 9%. With tunnelling, the conductivity within such a grain is 0.51 W/(m K) along a, 0.19 along b and 0.52 along c. Tunnelling isn't calculated again for the mean values without four-phonon scattering and with one isotope of each element, but is held at 0.24 W/(m K).", "By the fitted force constants, the lowest optical mode at Γ is 25 cm⁻¹, moving the atoms mostly along c, with 72% of its kinetic energy on In, 13% on Se and 13% on Zr; and the lowest mode of the waves that double the cell, at the zone-boundary point q = (1, 0, 0) ≡ (0, 1, 0), is 10 cm⁻¹, moving the atoms mostly along c, with 40% of its kinetic energy on Se (24% on Se2 and 16% on Se1), 29% on Zr and 25% on In. Under 40 cm⁻¹ the fit can be off by tens of cm⁻¹, and can hide a weak instability. A mode can be low because its atoms are heavy, so these shares needn't show which atom is held most loosely.", "At 600 K its phonons are strongly damped. Heat then also shifts their frequencies, which is left out, and can change the value by a third or more.", "In its harmonic spectrum, by frozen waves, a mode at Γ or on the zone's boundary is too soft, beside the calculation's noise, to be sure of its frequency or that it's real."]}, "run_times": {"this_property": ["Drawing of randomly displaced supercells: 1 s on 4 vCPUs (AMD EPYC).", "r²SCAN single point, 122 runs: from 18 s (36 atoms, 3×3×3 k-mesh) to 97 s (60 atoms, 40 k-points) on 16 vCPUs (AMD EPYC), summing to 83 min.", "r²SCAN DFPT permittivity and Born charges with their ground state (12 atoms, 144 k-points, further k-points of its own for the field's response): 75 s on 16 vCPUs (AMD EPYC).", "phono3py and FourPhonon, phonon Boltzmann transport with three-phonon scattering and randomly sampled four-phonon processes, after a fit of force constants to given forces (12 atoms, 750 three-phonon q-points): 4.6 min on 16 vCPUs (AMD EPYC).", "Together these used 24 vCPU-hours."]}}